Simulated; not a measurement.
{"formula": "Ca3Al2N4", "space_group": "C2/c", "property": "point defect", "of": {"defect": "Mn on Al's site"}, "method": {"name": "r²SCAN supercell at one k-point, searched from several starting structures in PBEsol, relaxed in VASP, given its energies by single points in our DFT code, corrected for its size, and set against HSE06's band edges", "program": "VASP 6.6.1 for the supercells' structures, with our DFT code for their energies, our DFT code for the band edges and the permittivity, our DFT code for the search for higher spins, and pydefect 0.10.1 for the correction", "known_error": "Twenty-nine levels of Ti to Cu, nearly all in tetrahedral semiconductors, were 0.2 eV from measured ones on average, but both in gaps of over 3.5 eV were 0.8 too high; formation energies were 0.5 eV off for Schottky and Frenkel pairs, nearly all in halides, and a like calculation of neutral oxygen vacancies was 0.8 eV off. All those tests but the oxygen vacancies' had VASP's energies for the supercells, and not our DFT code's. For those energies the cells weren't relaxed again in our DFT code, which would usually change the energies only slightly. A capture's relaxation and emission peak are more sensitive to that."}, "notes": ["Charges from +4 to −2 were calculated, in a supercell of 72 atoms whose images lie 9.9 Å apart. There, at one mean-value k-point, away from Γ, VASP relaxed 37 defect structures with PBEsol, and then, with r²SCAN, the best at each charge that the defect held. A relaxation stops, often at its first step in the second functional, once it is predicted to gain under 4 meV more in the first or 8 meV in the second, and that gain is counted. One that runs out of steps may have up to 50 meV left. The size correction (after Kumagai and Oba) uses a static permittivity of 15 to 20 by axis.", "Where Mn has a partly filled d or f shell, its levels are less sure, since r²SCAN misplaces such a shell.", "The remaining notes are on the crystal's structure and ground state.", "The gap in r²SCAN is typically 20 to 30% too narrow, by our tests."], "caution": "Some of these results are doubtful; see the notes after them.", "structure": {"cell": {"a": 10.553, "b": 8.23, "c": 5.495, "beta": 92.14}, "sites": [["Ca", "4e", 0, 0.1014, 0.25], ["Ca", "8f", 0.1157, 0.362, 0.546], ["Al", "8f", 0.2047, 0.1187, 0.912], ["N", "8f", 0.1221, 0.319, 0.0194], ["N", "8f", 0.1632, 0.0734, 0.5817]], "relaxed_in": "r²SCAN", "starting_structure": "a measured one from the Crystallography Open Database"}, "values": {"host_band_gap_eV": 3.75, "stable_charges": null, "transition_levels": [{"charges": "+3/+2", "above_valence_band_eV": null, "below_conduction_band_eV": null}, {"charges": "+2/+1", "above_valence_band_eV": 1.29, "below_conduction_band_eV": 2.46}, {"charges": "+1/0", "above_valence_band_eV": 1.71, "below_conduction_band_eV": 2.04}, {"charges": "0/-1", "above_valence_band_eV": 2.16, "below_conduction_band_eV": 1.59}], "formation_energy_with_fermi_level_at_valence_band_top_eV": {"+3": -2.01, "+2": -1.9, "+1": -0.61, "0": 1.1, "-1": 3.26}, "formation_energy_with_fermi_level_in_mid_gap_eV": 1.1, "growth_for_these_energies": {"favours_the_defect": "most", "chemical_potentials_from_elements_at_0_K_eV": {"Mn": -1.01, "Al": -2.34}, "in_equilibrium_with": ["solid Ca₃Al₃N₅ from the Materials Project", "solid Ca₃MnN₃ from the Materials Project"]}, "unpaired_electrons": {"+3": 1, "+2": 2, "+1": 3, "0": 4, "-1": 5}, "capture_of_a_carrier": {"charge_before": 1, "captures": "electron", "zero_phonon_line_eV": 2.04, "relaxation_energy_eV": 0.79, "mean_phonon_energy_meV": 71, "huang_rhys_factor": null, "classical_barrier_to_nonradiative_capture_eV": null, "emission_peak_if_radiative_eV": 1.25, "emission_width_at_300_K_eV": 0.59}}, "ground_state": {"method": "r²SCAN", "program": "our DFT code", "energy_above_hull_meV_per_atom": 0, "magnetic_order": "none"}, "notes_on_the_results": {"notes": ["Aligned by the mean electrostatic potential, HSE06's valence-band top lies 0.57 eV below r²SCAN's, and its conduction-band bottom 0.23 eV above r²SCAN's, whose gap is 2.95 eV with the supercell's settings. Unless it is said below, a deep level stays put while those edges move, so its depth changes by that edge's shift.", "The formation energies and levels are from single points in our DFT code with r²SCAN, at the same k-point, on the structures that VASP relaxed: the perfect cell's and the defect's at charges of +4, +3, +2, +1, 0, −1 and −2. The elements' energies are our DFT code's too, as the chemical potentials are. The structures, the spins, the orbitals that decide which states count and the relaxation that follows a capture are VASP's. So are r²SCAN's own gap and band edges above.", "At a charge of +3, with one unpaired electron and 83% of the atoms' spin on one Mn, it has 4 N at 1.74 to 1.79 Å, where Al had 4 N at 1.89 to 1.97 Å. At a charge of +2, with two unpaired electrons and 95% of the atoms' spin on one Mn, it has 4 N at 1.79 to 1.84 Å, where Al had 4 N at 1.89 to 1.97 Å. At a charge of +1, with three unpaired electrons and 93% of the atoms' spin on one Mn, it has 4 N at 1.85 to 1.96 Å, where Al had 4 N at 1.89 to 1.97 Å. At a charge of 0, with four unpaired electrons and 93% of the atoms' spin on one Mn, it has 4 N at 1.92 to 2.10 Å, where Al had 4 N at 1.89 to 1.97 Å. At a charge of −1, with five unpaired electrons and 91% of the atoms' spin on one Mn, it has 4 N at 2.03 to 2.15 Å, where Al had 4 N at 1.89 to 1.97 Å.", "Where a closed shell's last filled and first empty orbitals lay close in energy and were at least partly localised, our DFT code relaxed it in r²SCAN both without spin and as a triplet. For the charge of +4, where they lay 0.25 eV apart, the triplet puts a hole into the valence band, and so isn't counted as a state of the defect; its total energy is 0.05 eV lower than the closed shell's. With the true, wider gap the defect might hold such a triplet, so the spin at +4 is unsure in r²SCAN. No state with opposed spins and no net moment was sought.", "At a charge of +1 the defect can capture an electron from the conduction-band bottom, which frees 2.04 eV. The atoms then move, by 1.5 amu^½ Å in mass-weighted distance, and give 0.79 eV to phonons, so the emission peaks at 1.25 eV. Of that relaxation, 0.27 eV is the correction for the cell's size, mostly for the ions' polarisation beyond it. The motion and its forces are only those within the cell. By the forces that set off that motion, the phonons' mean energy is 71 meV. That makes the band 0.56 eV wide at half its height in the cold, and 0.59 eV at 300 K. The classical barrier to capture and the Huang–Rhys factor are too sensitive to the small forces that were left on the initial structure to be given. Any error in HSE06's gap passes into these energies. Stiff modes rule the phonons' mean energy, so a Huang–Rhys factor made from it would be a lower bound. This isn't the light of a transition within Mn's own d or f shells, which wasn't calculated. In our tests in GaN, this method's emission peaks were 0.15 to 0.9 eV too low.", "This method gives each carrier all of its band edge's move from r²SCAN to HSE06, or none of it, though a carrier may really take a part. Carriers that several atoms near the defect share are given none, which may leave the calculated state too low at a charge of +4 and +3. Carriers in a wide orbital are given all of it, which raises the calculated state by 0.2 eV at a charge of −2, and may be too much. So the energy at a charge of +4 or −2 turns on that, and isn't settled. That leaves the list of stable charges and the level (+3/+2) unsettled.", "These numbers aren't settled, and are only for information. The charges that came out stable are +3, +2, +1, 0 and −1. With the Fermi level at the valence-band top, the formation energy came out at −1.64 eV at a charge of +4 and 7.36 eV at −2. Counted from the valence-band top, the runs put the level (+3/+2) at 0.11 eV.", "N₂ is taken as no richer than at 1000 K and 1 bar, and all else is at 0 K. With the Fermi level less than 0.95 eV above the valence-band top, or less than 0.49 eV below the conduction-band bottom, its energy is below zero, so it would form until it had pushed the Fermi level back.", "Only the nearest neighbours are listed, so longer bonds may be left out. HSE06 often makes so wide a gap too narrow, by a few tenths of an eV or, in the widest, by over 2 eV, so levels may lie further from one edge or both than is given, and one just inside the true gap may be missed. The edges' error also passes into the formation energies of charged states, and of those with a shallow or localised carrier.", "Another form of this crystal is 5 meV per atom lower, so this one may be unstable to a distortion that this supercell can't hold."]}, "run_times": {"this_property": ["Our DFT code, r²SCAN single point, 9 runs: from 7 s (18 atoms, 48 k-points) to 86 s (72 atoms, 1 k-point, spin-polarised, charged cell) on 4 vCPUs, summing to 6.8 min.", "Our DFT code, HSE06 single point with band energies (18 atoms, 50 k-points, bands at 2 k-points): 86 s on 16 vCPUs (AMD EPYC).", "Our DFT code, r²SCAN single point with band energies (18 atoms, 90 k-points, bands at 4 k-points): 13 s on 4 vCPUs (AMD EPYC).", "Our DFT code, r²SCAN DFPT Γ-point phonons, permittivity and Born charges with their ground state (18 atoms, 72 k-points, further k-points of its own for the field's response): 33 s on 16 vCPUs (AMD EPYC).", "pydefect, finite-size charge corrections, 38 runs: 2 to 3 s each on 4 vCPUs, summing to 91 s.", "Our DFT code, r²SCAN relaxation of a supercell's atoms, to compare its spins, 2 runs (72 atoms, 1 k-point): 81 s (2 steps) and 4.3 min (spin-polarised, 4 steps) on 4 vCPUs (Intel Xeon).", "Its runs, timed or not, include those on the perfect crystal, and any on an element, but not those behind its hull of competing phases."]}}